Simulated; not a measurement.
{"formula": "CuGeO3", "space_group": "C2/m", "property": "phonon spectrum", "method": {"name": "harmonic phonons by finite displacements in r²SCAN+rVV10", "program": "The DFT code for the forces and phonopy 4.13 for the interpolation, with our own scripts for the force constants and sums", "known_error": "In our tests of r²SCAN on magnetic insulators, mostly with a U, the highest optical frequency at Γ, without any longitudinal shift, was typically 1% from the measured one and at worst 35% (17 crystals), and the entropy, which lacks the spins' part, up to 22% too low (4)."}, "notes": ["The force constants are from frozen waves at 12 distinct wavevectors, on a superlattice that is at least 11 Å across.", "Its magnetic state has less symmetry than its space group, as has any distortion that comes with it, which can split modes, and where it makes two kinds of one named point, the softer is listed.", "The LO–TO splitting is from Born charges and ε∞ found by perturbation theory with PBEsol+U, on the crystal as relaxed in PBEsol+U, with a U of 7 eV on Cu, so the longitudinal modes and the highest frequency are less sure than the rest.", "The optical frequencies at Γ are without the shift of the longitudinal modes.", "The sums over the modes are given whether or not the crystal survives to each temperature, and leave out anharmonicity, thermal expansion and the spins' part.", "An instability between the calculated wavevectors could be missed, as could a weak one to a uniform strain.", "The Debye temperature is that of a Debye spectrum with the same mean frequency, and can lie far from the usual one, which rests on the sound waves.", "The dispersion's lines are in the reciprocal axes of the conventional cell, and run from Γ up to the wave that doubles the primitive cell. A point with * is interpolated, which is least sure for the lowest branches, and can make a real mode imaginary. At ζ = 0 the longitudinal modes have their shift for that direction. The moments make some equivalent directions unlike. Each line is only one of those, and its indices don't say which.", "Wavevectors q are in the reciprocal axes of the conventional cell.", "The remaining notes are on the crystal's structure and ground state.", "Without a U, the gap in r²SCAN+rVV10 of a compound with moments on an open d shell can be several times too narrow.", "r²SCAN+rVV10 can choose the wrong magnetic order, or give one to a crystal that really has none."], "caution": "Some of these results are doubtful; see the notes after them.", "values": {"has_imaginary_modes": false, "highest_frequency_cm-1": 860, "optical_frequencies_at_gamma_cm-1": [108, 115, 121, 139, 146, 160, 173, 191, 230, 264, 290, 337, 366, 369, 413, 437, 447, 477, 478, 594, 620, 699, 699, 760, 783, 793, 806], "highest_longitudinal_frequency_at_gamma_cm-1": 851, "frequencies_at_zone_boundary_cm-1": {"q = (0, 0, 1/2)": [51, 64, 78, 80, 94, 118, 123, 150, 167, 191, 198, 220, 235, 310, 336, 365, 400, 426, 431, 449, 477, 480, 617, 627, 698, 736, 776, 783, 802, 806], "q = (1, 0, 1/2)": [52, 72, 72, 101, 104, 110, 128, 133, 156, 176, 206, 231, 263, 311, 350, 352, 401, 405, 438, 464, 473, 483, 586, 630, 672, 743, 782, 786, 799, 807], "q = (1, 0, 0)": [57, 64, 80, 98, 104, 108, 108, 120, 173, 181, 202, 237, 241, 322, 351, 352, 366, 435, 440, 473, 481, 482, 590, 628, 675, 752, 762, 782, 807, 811], "q = (1/2, 1/2, 0)": [116, 125, 135, 137, 167, 178, 184, 197, 245, 266, 270, 295, 300, 302, 333, 338, 416, 422, 470, 475, 526, 547, 619, 619, 670, 680, 721, 726, 838, 844], "q = (1/2, 1/2, 1/2)": [120, 128, 135, 137, 170, 174, 186, 196, 248, 264, 267, 282, 297, 305, 325, 343, 424, 428, 467, 476, 535, 539, 619, 619, 670, 681, 722, 724, 840, 842]}, "dispersion_cm-1": {"(ζ, 0, 0)": {"ζ = 0": [0, 0, 0, 108, 115, 121, 139, 146, 160, 191, 193, 231, 270, 290, 337, 365, 369, 437, 447, 474, 477, 478, 597, 620, 699, 702, 783, 793, 806, 810], "ζ = 1/2*": [35, 48, 61, 93, 109, 118, 124, 133, 169, 182, 204, 236, 249, 311, 341, 362, 367, 435, 443, 474, 478, 481, 593, 625, 682, 727, 783, 783, 807, 811], "ζ = 1": [57, 64, 80, 98, 104, 108, 108, 120, 173, 181, 202, 237, 241, 322, 351, 352, 366, 435, 440, 473, 481, 482, 590, 628, 675, 752, 762, 782, 807, 811]}, "(0, ζ, 0)": {"ζ = 0": [0, 0, 0, 108, 115, 121, 139, 146, 161, 173, 191, 230, 264, 290, 345, 365, 369, 413, 437, 447, 477, 556, 594, 620, 699, 699, 760, 793, 806, 851], "ζ = 1/2*": [116, 125, 136, 138, 165, 183, 187, 189, 244, 268, 269, 298, 299, 300, 334, 338, 415, 422, 469, 476, 526, 546, 619, 619, 670, 680, 721, 726, 838, 844], "ζ = 1": [57, 64, 80, 98, 104, 108, 108, 120, 173, 181, 202, 237, 241, 322, 351, 352, 366, 435, 440, 473, 481, 482, 590, 628, 675, 752, 762, 782, 807, 811]}, "(0, 0, ζ)": {"ζ = 0": [0, 0, 0, 108, 115, 121, 139, 146, 160, 174, 191, 232, 265, 290, 337, 365, 391, 424, 437, 447, 477, 478, 620, 620, 699, 733, 780, 783, 793, 806], "ζ = 1/4*": [34, 38, 46, 104, 114, 114, 126, 148, 165, 186, 190, 226, 250, 302, 337, 365, 395, 425, 434, 448, 477, 479, 618, 624, 698, 735, 778, 783, 798, 806], "ζ = 1/2": [51, 64, 78, 80, 94, 118, 123, 150, 167, 191, 198, 220, 235, 310, 336, 365, 400, 426, 431, 449, 477, 480, 617, 627, 698, 736, 776, 783, 802, 806]}}, "density_of_states": {"bin_width_cm-1": 50, "percent_of_modes": [1, 5, 12, 11, 8, 7, 4, 6, 9, 5, 5, 2, 5, 5, 5, 3, 6, 1]}, "mean_frequency_cm-1": 393, "mean_frequency_by_element_cm-1": {"Cu": 206, "Ge": 287, "O": 490}, "debye_temperature_of_the_mean_frequency_K": 753, "widest_gap_cm-1": 34, "branch_groups": [{"branches": 22, "range_cm-1": [0, 556], "kinetic_energy_percent": {"O": 51, "Cu": 27, "Ge": 22}}, {"branches": 2, "range_cm-1": [583, 630], "kinetic_energy_percent": {"O": 78, "Ge": 21}}, {"branches": 6, "range_cm-1": [664, 860], "kinetic_energy_percent": {"O": 89, "Ge": 11}}], "zero_point_energy_meV_per_atom": 73.0, "vibrational_free_energy_meV_per_atom": {"50 K": 73, "100 K": 71, "200 K": 63, "298 K": 47, "600 K": -35, "1000 K": -199}, "vibrational_entropy_J_per_K_mol_atoms": {"50 K": 1.2, "100 K": 4.6, "200 K": 12.0, "298 K": 18.5, "600 K": 33.0, "1000 K": 45.0}, "isochoric_heat_capacity_J_per_K_mol_atoms": {"50 K": 2.8, "100 K": 7.5, "200 K": 14.2, "298 K": 18.2, "600 K": 22.7, "1000 K": 24.1}, "isochoric_specific_heat_at_298_K_J_per_g_K": 0.494, "mean_on_site_force_constant_N_per_m": {"Cu": 207, "Ge": 554, "O": 271}, "rms_displacement_along_one_axis_at_298_K_Å": {"Cu": 0.082, "Ge": 0.075, "O": 0.088}, "rms_displacement_along_one_axis_at_0_K_Å": {"Cu": 0.041, "Ge": 0.037, "O": 0.055}, "rms_displacement_by_axis_at_298_K_Å": {"Cu": {"a": 0.088, "b": 0.064, "c": 0.093}, "Ge": {"a": 0.086, "b": 0.055, "c": 0.081}, "O": {"a": 0.098, "b": 0.071, "c": 0.095}}}, "measured": ["Measured on CuGeO3 (orthorhombic, non-dimerized, Pmma): highest zone-centre phonon 890.9 cm⁻¹ (single crystal, inelastic neutron scattering).", "Measured on CuGeO3 (Pmma): highest zone-centre phonon 879 cm⁻¹ (Raman scattering).", "Measured on CuGeO3 (orthorhombic, Pmma): highest zone-centre phonon 880 cm⁻¹ (powder, 300 K, FT-Raman spectroscopy)."], "structure": {"cell": {"a": 11.314, "b": 2.972, "c": 6.796, "beta": 101.64}, "sites": [["Cu", "4i", 0.1202, 0, 0.4231], ["Ge", "4i", 0.3878, 0, 0.173], ["O", "4i", 0.1487, 0, 0.9632], ["O", "4i", 0.3199, 0, 0.3864], ["O", "4i", 0.4543, 0, 0.7399]], "relaxed_in": "r²SCAN+rVV10", "starting_structure": "a calculated one from the Alexandria database"}, "ground_state": {"method": "r²SCAN+rVV10", "program": "dft", "energy_above_hull_meV_per_atom": 93, "magnetic_order": "antiferromagnetic"}, "notes_on_the_results": {"notes": ["The zone's boundary is listed only where a wave doubles the cell. The softest mode there has 41% of its kinetic energy on Ge, 35% on Cu and 24% on O.", "The displacements are rough, since they rest on long waves that slide layers, chains or molecules past one another.", "The forces are those of its calculated antiferromagnetic order at 0 K.", "The remaining notes are on the crystal's structure and ground state.", "Another structure of this formula, a measured one (COD 1539510) in space group Pmma, lies 32 meV per atom below the crystal."]}, "run_times": {"this_property": ["r²SCAN+rVV10 single point, 205 runs (spin-polarised): from 12 s (20 atoms, 144 k-points) to 3.3 min (40 atoms, 72 k-points) on 16 vCPUs, summing to 4.3 h.", "PBEsol+U single point, 4 runs (20 atoms, spin-polarised): from 8 s (24 k-points, light settings) to 13 s (48 k-points) on 4 vCPUs (AMD EPYC), summing to 41 s.", "PBEsol+U search for the lowest filling of the orbitals, 2 runs (20 atoms, 12 k-points, spin-polarised, light settings): 4 to 8 s each on 4 vCPUs (AMD EPYC).", "PBEsol+U relaxation, 3 runs (20 atoms, spin-polarised): from 16 s (48 k-points, 11 steps) to 32 s (196 k-points, 2 steps) on 16 vCPUs, summing to 73 s.", "PBEsol+U single point with band energies, 3 runs (20 atoms, 196 k-points, spin-polarised): from 23 s (bands at 45 k-points) to 37 s (bands at 181 k-points) on 16 vCPUs (Intel Xeon), summing to 87 s.", "PBEsol+U DFPT permittivity and Born charges with their ground state (20 atoms, 75 k-points, further k-points of its own for the field's response, spin-polarised): 87 s on 16 vCPUs (Intel Xeon).", "phonopy, phonon spectrum and thermal properties from given force constants (10 atoms): 5 s on 4 vCPUs (AMD EPYC).", "phonopy, phonon density of states from given force constants (10 atoms): 3 s on 4 vCPUs (AMD EPYC).", "phonopy, phonon dispersion from given force constants (10 atoms): 1 s on 4 vCPUs (AMD EPYC).", "Together these used 70 vCPU-hours."]}}